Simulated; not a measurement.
{"formula": "ZnTi(BO3)2", "space_group": "P2_1/c", "property": "effective masses", "method": {"name": "r²SCAN without spin–orbit coupling or phonons, as the bare bands' conductivity masses, averaged over each edge's carriers at 300 K", "program": "The DFT code and BoltzTraP2 26.3.1"}, "notes": ["A carrier's mass is the harmonic mean over directions.", "The distance to the next band is the least at one k-point, among the states within 0.1 eV of the edge.", "Coordinates of k are in the reciprocal axes of the conventional cell.", "The remaining notes are on the crystal's structure and ground state.", "In a wide-gap oxide of Ti, V, Nb, Ta, Mo or W, the gap in r²SCAN is typically 0 to 15% below the measured edge of absorption, by our tests."], "caution": "Some of these results are doubtful; see the notes after them.", "structure": {"cell": {"a": 4.433, "b": 5.65, "c": 8.614, "beta": 119.54}, "sites": [["Zn", "2a", 0, 0, 0], ["Ti", "2d", 0.5, 0, 0.5], ["B", "4e", 0.2483, 0.1294, 0.7472], ["O", "4e", 0.0642, 0.6735, 0.904], ["O", "4e", 0.2742, 0.1959, 0.9081], ["O", "4e", 0.4766, 0.5385, 0.7628]], "relaxed_in": "r²SCAN", "starting_structure": "a calculated one from the Open Quantum Materials Database"}, "values": {"electron_mass_mₑ": 9.3, "electron_masses_by_direction_mₑ": {"at 3° from c": 6.1, "along b": 9.5, "at 3° from the normal to the bc plane": 19}, "electron_density_of_states_mass_mₑ": 15, "effective_density_of_conduction_states_at_300_K_per_cm3": 1.5e+21, "conduction_bottom_at": "near k = (0.33, 0, −0.13)", "distance_to_the_next_conduction_band_eV": 0.0, "hole_mass_mₑ": 3.2, "hole_masses_by_direction_mₑ": {"at 28° from the normal to the bc plane": 1.7, "at 8° from [10−1]": 6.2, "along b": 6.2}, "hole_density_of_states_mass_mₑ": 6.1, "effective_density_of_valence_states_at_300_K_per_cm3": 3.8e+20, "valence_top_at": "zone-boundary point k = (0.5, 0, 0)", "distance_to_the_next_valence_band_eV": 0.0}, "ground_state": {"method": "r²SCAN", "program": "dft", "energy_above_hull_meV_per_atom": 72, "magnetic_order": "none"}, "notes_on_the_results": {"notes": ["The conduction band comes within 0.02 eV of its bottom at the zone-boundary point k = (0.5, 0, 0) too.", "HSE06 puts the conduction bottom at zone-boundary point k = (0.5, 0.5, −0.5), so the electrons' masses may differ from these.", "HSE06 puts the valence top at Γ, so the holes' masses may differ from these."], "on_the_method": {"known_error": "We have no test on bands as narrow as its electrons' and holes', whose masses depend strongly on the functional, and whose real carriers often hop as small polarons."}}, "run_times": {"this_property": ["r²SCAN single point with band energies, 5 runs (20 atoms, 48 k-points): from 7 s (bands at 87 k-points) to 15 s (bands at 320 k-points) on 16 vCPUs (AMD EPYC), summing to 56 s.", "r²SCAN single point with band energies (20 atoms, 48 k-points, bands at 1 k-point): 10 s on 4 vCPUs (AMD EPYC).", "BoltzTraP2, band interpolation and Boltzmann transport (20 atoms, 11 bands, 602 irreducible k-points): 8 s on 4 vCPUs (AMD EPYC).", "Together these used 16 vCPU-minutes."]}}